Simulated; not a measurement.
{"formula": "NbIrP", "space_group": "P-62m", "property": "orbital make-up of the electronic states", "method": {"name": "r²SCAN, with Löwdin's projections of the states", "program": "our DFT code", "known_error": "In our tests on 61 crystals, our DFT code and VASP agreed within 0.05 eV on a centre and 1 point on a share nine times in ten, but another choice of orbitals often changes a share by 10 to 60% of itself, and typically moves a centre by 0.1 eV, or by 0.3 for an early metal's d and 0.7 for a metal's p."}, "notes": ["Our DFT code projects the states on free atoms' orbitals, made orthogonal by Löwdin's method, and our own script averages over energy, so counts and shares are approximate.", "A shell's centre is the mean energy of the middle 80% of its filled states, over all its element's atoms, and its marks are the means around their 10% and 90% points. Its count includes its share of the bonds, so a formally empty shell has one too.", "Energies are from the Fermi level, and states are counted down to −12 eV, or −17 for Nb 4d and P 3p. A shell may have gaps between its marks, so its centre is a mean and needn't be a level. Weight in a distant band can pull a mark far out, and the centre too.", "Densities of states are of both spins, and are converged to about 5%, except beside narrow peaks and in dips. Those at the Fermi level are averaged over about 0.1 eV, so beside a steep edge they take in its tail.", "The rest of the states lies in shells that aren't named, such as most elements' outer s, or in no orbital, as between the atoms. Most metals' empty p shells aren't projected on, so their neighbours' counts and shares take in part of that weight.", "These states are calculated without spin–orbit coupling, which would split Ir 5d."], "caution": "The crystal's structure or ground state is in some doubt; see the notes after the results.", "structure": {"cell": {"a": 6.224, "c": 3.892}, "sites": [["Nb", "3f", 0.3992, 0, 0], ["Ir", "3g", 0.7323, 0, 0.5], ["P", "1a", 0, 0, 0], ["P", "2d", "1/3", "2/3", 0.5]], "relaxed_in": "r²SCAN", "starting_structure": "a calculated one from the Alexandria database"}, "values": {"filled_shells": {"Nb 4d": {"electrons_per_atom": 4.4, "centre_eV": -2.96, "lower_mark_eV": -7.8, "upper_mark_eV": -0.3}, "Ir 5d": {"electrons_per_atom": 7.9, "centre_eV": -3.87, "lower_mark_eV": -6.7, "upper_mark_eV": -1.3}, "P 3p": {"electrons_per_atom": 3.5, "centre_eV": -5.8, "lower_mark_eV": -7.8, "upper_mark_eV": -2.1}}, "states_at_the_fermi_level_per_eV_per_atom": 0.59, "mean_states_per_eV_per_atom_in_ranges_from_the_fermi_level": {"−1.5 to 0 eV": 0.59, "−0.3 to 0 eV": 0.8, "0 to 0.3 eV": 0.44, "0 to 1.5 eV": 0.47}, "shares_at_the_fermi_level_percent": {"Nb 4d": 62, "Ir 5d": 26, "P 3p": 5, "the rest": 7}, "states_at_the_fermi_level_per_eV_per_atom_of_its_element": {"Nb 4d": 1.1, "Ir 5d": 0.45, "P 3p": 0.091}}, "ground_state": {"method": "r²SCAN", "program": "our DFT code", "energy_above_hull_meV_per_atom": 79, "magnetic_order": "none"}, "notes_on_the_results": {"notes": ["Within 1.5 eV of the Fermi level the density of states, per eV and atom and averaged over about 0.1 eV, is highest (1.06) at −0.40 eV. It stays above half of that from −0.53 to +0.03 eV. Within 1.5 eV of the Fermi level it is lowest (0.17) at −0.70 eV.", "The remaining notes are on the crystal's structure and ground state.", "Another structure of this formula, one built by analogy with a form of NbRhP, in space group Pnma, lies 7 meV per atom below the crystal."]}, "run_times": {"this_property": ["Our DFT code, r²SCAN single point with density of states (9 atoms, 441 k-points, 2,448-point k-mesh for the density of states): 90 s on 4 vCPUs (Intel Xeon)."]}}